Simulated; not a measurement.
{"formula": "K4CuZn3F12", "space_group": "I4/mmm", "property": "relaxed structure and formation energy", "method": {"name": "r²SCAN+U (U = 3 eV on Cu)", "program": "dft", "known_error": "On oxides, oxysalts and halides of mono- and divalent Cu in our tests, each left out of the fit of its elements' energies, it missed measured formation enthalpies by 0.02 eV per atom on average. Its competing phases and elements may have used any of our builds. Put on one zero, their energies agreed within 0.13 meV per atom in nine of ten, but about one magnetic run in fifty ended in another state."}, "notes": ["A learned potential took the relaxation's first steps, and DFT finished it. No distortion of lower symmetry was looked for, except any that an order of spins or orbitals brings, so the crystal may be unstable against one.", "The hull is built from a list of measured and predicted phases of these elements, in the same method. Most of those were relaxed by a learned potential and then loosely by DFT, which in a few left the potential's cell as it was.", "The energies of the metals with a U, and of O₂, F₂ and Cl₂, each have a shift that is fitted to measured formation enthalpies.", "A label such as Zn1 counts that element's sites, in the structure's order.", "The formation energy is relative to bcc K, Cu's fitted energy, hcp Zn and F₂'s fitted energy.", "Our list of phases has no other structure of this formula, so none was compared.", "In our tests on five chlorides and bromides, the gap in r²SCAN with a U was up to 1.5 eV too narrow. We have tested no fluoride, whose gap may be several eV too narrow.", "r²SCAN+U can choose the wrong magnetic order, or give one to a crystal that really has none.", "With a U, an order of the d orbitals can distort a crystal far more than it really does."], "caution": "Some of these results are doubtful; see the notes after them.", "values": {"formation_energy_eV_per_atom": -2.734, "energy_above_hull_meV_per_atom": 6, "band_gap_eV": 2.22, "density_g_per_cm3": 4.04, "volume_Å3_per_atom": 13.23, "magnetic_order": "ferromagnetic", "kind_of_order_is_decided_in_this_method": false, "net_moment_μB_per_formula_unit": 1.0, "dimensions_of_bonding": 3, "is_polar": false, "nearest_neighbours_Å": {"Cu–F": 1.91, "Zn–F": 2.0, "K–F": 2.85}, "neighbours": {"K": "12 F (8 at 2.85 and 4 at 2.88 Å) [KF₁₂ cuboctahedron]", "Cu": "6 F (2 at 1.91 and 4 at 2.07 Å) [CuF₆ octahedron]", "Zn1 and Zn2": "6 F at 2.00 to 2.09 Å [ZnF₆ octahedron]", "F1 and F4": "2 Zn at 2.00 to 2.07 Å (180° apart) and 4 K at 2.85 to 2.88 Å", "F2 and F3": "1 Cu at 1.91 to 2.07 Å, 1 Zn at 2.00 to 2.09 Å (Cu–F–Zn 180°) and 4 K at 2.85 to 2.88 Å"}, "shortest_distances_of_other_pairs_Å": {"K–Cu": 3.5, "K–Zn": 3.5, "K–K": 4.0, "Cu–Zn": 4.0, "Zn–Zn": 4.0}, "lowest_mixture_of_other_formulas": [{"formula": "KZnF3", "space_group": "Pm-3m", "share_of_atoms": 0.75, "formation_energy_eV_per_atom": -2.848, "structure_is_from": "the Materials Project"}, {"formula": "KCuF3", "space_group": "I4/mcm", "share_of_atoms": 0.25, "formation_energy_eV_per_atom": -2.417, "structure_is_from": "the Materials Project"}], "energy_above_that_mixture_meV_per_atom": 6}, "structure": {"cell": {"a": 8.136, "c": 7.995}, "sites": [["K", "8f", 0.25, 0.25, 0.25], ["Cu", "2a", 0, 0, 0], ["Zn", "2b", 0, 0, 0.5], ["Zn", "4c", 0, 0.5, 0], ["F", "4d", 0, 0.5, 0.25], ["F", "4e", 0, 0, 0.2392], ["F", "8i", 0.2547, 0, 0], ["F", "8j", 0.2539, 0.5, 0]], "relaxed_in": "r²SCAN+U (U = 3 eV on Cu)", "before_relaxation": {"source": "a calculated one from the Alexandria database", "space_group": "Im-3m", "cell": {"a": 8.237}, "sites": [["K", "8c", 0.25, 0.25, 0.25], ["Cu", "2a", 0, 0, 0], ["Zn", "6b", 0, 0.5, 0.5], ["F", "12d", 0.25, 0, 0.5], ["F", "12e", 0.2501, 0, 0]]}}, "notes_on_the_results": {"notes": ["Another state ties with parallel spins, which are shown by convention.", "The crystal's relaxation began in space group Im-3m with 20 atoms in the primitive cell, and didn't keep that symmetry.", "Through its 6 F, Cu shares corners with 6 Zn. Through its 6 F, each Zn shares corners with 2 Cu and 4 Zn (Zn–F–Zn 180°). That count leaves out K.", "The magnetic order is undecided, since the lowest states are too close to rank with confidence. The spins lie 7.0 Å or more apart and hardly couple, so they would be paramagnetic at all but the lowest temperatures.", "The gap depends on the order: in r²SCAN+U and on the same k-points, another state, with opposed spins and no net moment, has a gap that is 0.11 eV wider.", "Occupations of the d shells' natural orbitals, out of 1 for each spin, with U = 3 eV on Cu: Cu, majority 1.00 × 3, 0.99 × 2 and minority 1.00 × 3, 0.99, 0.19.", "The electrons with a U may settle in several states, and this is the lowest that a search found in this cell. The orbitals with a U have less symmetry than the starting structure, and the atoms were free to follow.", "Whether the band gap is direct is left open, since the calculated cell is nearly 4 copies of a smaller one, whose bands it folds together."]}, "run_times": {"relaxation_and_ground_state": ["The learned potential PET-MAD, first guess at the structure, which DFT may not use (20 atoms): 14 s on 4 vCPUs (AMD EPYC).", "r²SCAN+U single point (20 atoms, 32 k-points, spin-polarised): 29 s on 4 vCPUs (Intel Xeon).", "r²SCAN+U search for the lowest filling of the orbitals, 3 runs (20 atoms, spin-polarised, light settings): from 13 s (2×2×2 k-mesh) to 60 s (3×3×3 k-mesh) on 4 vCPUs, summing to 2.0 min.", "r²SCAN+U single point, 12 runs: from 7 s (20 atoms, 3×3×3 k-mesh, spin-polarised, light settings) to 27 s (20 atoms, 32 k-points, spin-polarised) on 4 vCPUs, summing to 2.6 min.", "r²SCAN+U single point (40 atoms, 16 k-points, spin-polarised, light settings): 18 s on 16 vCPUs (Intel Xeon).", "r²SCAN+U relaxation (20 atoms, 32 k-points, spin-polarised, 6 steps): 35 s on 4 vCPUs (Intel Xeon).", "r²SCAN+U relaxation, 5 runs (spin-polarised): from 12 s (20 atoms, 32 k-points, 7 steps) to 50 s (20 atoms, 192 k-points, 2 steps) on 16 vCPUs (Intel Xeon), summing to 2.3 min.", "r²SCAN+U single point with band energies, 2 runs (20 atoms, 6×6×6 k-mesh, spin-polarised): 9 s (bands at 13 k-points) and 20 s (bands at 38 k-points) on 16 vCPUs.", "Together these used 73 vCPU-minutes."]}}